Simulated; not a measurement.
{"formula": "HfMn2", "space_group": "P6_3/mmc", "property": "relaxed structure and ground state", "method": {"name": "PBEsol", "program": "dft", "in_general": "The crystal is relaxed with density functional theory in a plane-wave PAW code, using PBEsol, a GGA functional, with spin. DFT starts from a learned potential's guess (PET-MAD or PET-OMat) where that lies near the starting structure, and from the starting structure too where the guess goes far. A few collinear magnetic orders are tried wherever a moment survives, and the relaxation keeps the starting symmetry unless such an order lowers it. All this is at 0 K, for perfectly ordered crystals, without zero-point energy, spin–orbit coupling, a Hubbard U or long-range dispersion forces."}, "values": {"volume_Å3_per_atom": 13.54, "density_g_per_cm3": 11.79, "formation_energy_eV_per_atom": -0.242, "band_gap_eV": 0.0, "magnetic_order": "ferromagnetic", "net_spin_moment_μB_per_formula_unit": 0.75, "largest_atomic_spin_moment_μB": 0.71}, "structure": {"cell": {"a": 4.833, "c": 8.03}, "sites": [["Hf", "4f", "1/3", "2/3", 0.0633], ["Mn", "2a", 0, 0, 0], ["Mn", "6h", 0.8292, 0.6584, 0.25]], "relaxed_in": "PBEsol", "starting_structure": "a measured one from the Crystallography Open Database", "before_relaxation": {"space_group": "P6_3/mmc", "cell": {"a": 4.995, "c": 8.213}, "sites": [["Hf", "4f", "1/3", "2/3", 0.063], ["Mn", "2a", 0, 0, 0], ["Mn", "6h", 0.833, 0.666, 0.25]]}}, "measured": ["Measured at an unlisted temperature: a = 4.995 Å and c = 8.213 Å (Wernick and Haszko, Journal of Physics and Chemistry of Solids 18, 207, 1961; COD 1523075). The relaxed volume is 8.5% smaller. In the measured cell, the relaxed fractional coordinates put every atom within 0.04 Å of its measured place."], "notes_on_the_results": {"notes": ["Relaxed HfMn₂: space group P6_3/mmc, 12 atoms in the primitive cell, 13.54 Å³ per atom, 11.79 g/cm³", "Neighbours: Hf has 12 Mn (9 at 2.84 and 3 at 2.86 Å) and 4 Hf (3 at 2.97 and 1 at 3.00 Å). Mn1 has 6 Mn at 2.46 Å and 6 Hf at 2.84 Å [icosahedron]. Mn2 has 6 Mn (2 at 2.36, 2 at 2.46 and 2 at 2.48 Å) and 6 Hf (4 at 2.84 and 2 at 2.86 Å) [icosahedron].", "Formation energy: −0.242 eV per atom, from hcp Hf (space group P6_3/mmc) and α-Mn (space group I-43m, taken as ferrimagnetic, unlike the real metal).", "Magnetism: undecided, since the lowest states are too close to rank with confidence. One has opposed spins and no net moment, and the results here are for another, which is ferromagnetic, with a net moment of 0.75 μB per formula unit (μ₀M = 0.214 T). The moments within atomic spheres, whose radii are about 0.4 of each atom's shortest bond and so grow with it, are Hf −0.05, Mn1 0.71, Mn2 0.31 μB. DFT often gives a metal weak moments that the real one lacks, so these may not be real.", "No state is clearly lower than this one, of those found from 30 collinear starts. On the structure relaxed from parallel spins, rougher runs with fewer k-points give the states these energies in meV per magnetic atom, by the share of Mn1–Mn1 pairs that are opposed: all at 4.01 Å (0.6 μB on only 1/4 of the Mn), −2.2; no moments, −1.0; parallel (0.1 μB on Mn), −0.9; parallel (0.2 μB on only 1/4 of the Mn), −0.6; parallel, 0. With each relaxed and with the full k-points, the best other state lies 0.6 meV per magnetic atom lower. That is within these runs' error, and here parallel spins are shown. The list leaves out further states, from −0.5 up. The atoms that count as magnetic here are 1/4 of the Mn.", "Band gap (PBEsol): none, so it is a metal. The density of states at the Fermi level, averaged over about 0.1 eV, is 1.40 per eV per atom. Its spin polarisation is 13%, in favour of the majority spin."]}, "run_times": {"this_calculation": ["PBEsol single point, 13 runs (12 atoms): from 5 s (320 k-points, light settings) to 5.3 min (320 k-points, spin-polarised, light settings) on 4 vCPUs, summing to 13 min.", "PBEsol single point, 6 runs (spin-polarised): from 46 s (24 atoms, 160 k-points, light settings) to 2.1 min (24 atoms, 300 k-points) on 16 vCPUs, summing to 6.7 min.", "PBEsol relaxation, 4 runs: from 10 s (12 atoms, 320 k-points, spin-polarised, 6 steps) to 3.0 min (24 atoms, 300 k-points, spin-polarised, 6 steps) on 16 vCPUs, summing to 3.6 min.", "PBEsol single point, 12 runs (12 atoms, 320 k-points, spin-polarised, light settings): 60 s to 18 min each on 4 vCPUs, summing to 66 min.", "PBEsol single point, 15 runs (spin-polarised, light settings): from 48 s (24 atoms, 120 k-points) to 5.9 min (12 atoms, 320 k-points) on 16 vCPUs, summing to 40 min.", "PBEsol single point (12 atoms, 320 k-points, spin-polarised, light settings): 1.7 min on 32 vCPUs (AMD EPYC).", "PBEsol single point with band energies (12 atoms, 600 k-points, bands at 128 k-points, spin-polarised): 22 s on 16 vCPUs (Intel Xeon).", "Together these used 20 vCPU-hours."]}}